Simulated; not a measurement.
{"formula": "Na2ScInSi4O12", "space_group": "C2", "property": "Bader charges", "method": {"name": "r²SCAN, with Bader's analysis of the density", "program": "our DFT code", "known_error": "In our tests on over 100 crystals, our DFT code's and VASP's mean charges of an element differed by 0.01 e in the median, and by about 0.3 e at most, in perchlorates, where our DFT code's match a calculation with all the electrons."}, "notes": ["Sites are numbered by element in the order of the structure's list, and are given only where an element's atoms differ by 0.05 e or more.", "A Bader charge is not an oxidation state: in a salt it's usually smaller, and in an alloy it also counts how the atoms share the space.", "Our own script averages the atoms' charges, and gives any maximum of the density on a bond between two like atoms of a non-metal or metalloid to those atoms.", "The remaining notes are on the crystal's structure and ground state.", "The gap in r²SCAN is typically 20 to 30% too narrow, by our tests."], "values": {"mean_charges_e": {"Na": 0.89, "Sc": 2.16, "In": 2.06, "Si": 3.33, "O": -1.61}, "charges_of_unlike_sites_e": {"O1": -1.56, "O2": -1.56, "O3": -1.57, "O4": -1.57, "O5": -1.7, "O6": -1.7}, "mean_basin_volumes_Å3": {"Na": 8.3, "Sc": 8.3, "In": 11.2, "Si": 2.8, "O": 15.3}}, "structure": {"cell": {"a": 9.902, "b": 9.09, "c": 5.367, "beta": 107.36}, "sites": [["Na", "2a", 0, 0, 0], ["Na", "2b", 0, 0.3958, 0.5], ["Sc", "2a", 0, 0.5921, 0], ["In", "2b", 0, 0.8019, 0.5], ["Si", "4c", 0.2086, 0.1119, 0.5027], ["Si", "4c", 0.2081, 0.2856, 0.0015], ["O", "4c", 0.119, 0.6176, 0.3952], ["O", "4c", 0.12, 0.7777, 0.9053], ["O", "4c", 0.1386, 0.4453, 0.9386], ["O", "4c", 0.1442, 0.9516, 0.4319], ["O", "4c", 0.149, 0.1897, 0.7276], ["O", "4c", 0.1514, 0.2083, 0.2297]], "relaxed_in": "r²SCAN", "starting_structure": "a calculated one from the Materials Project"}, "ground_state": {"method": "r²SCAN", "program": "our DFT code", "energy_above_hull_meV_per_atom": 2, "magnetic_order": "none"}, "run_times": {"this_property": ["Our DFT code, r²SCAN single point with Bader charges (20 atoms, 168 k-points): 9 s on 16 vCPUs (AMD EPYC)."]}}